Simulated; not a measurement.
{"formula": "YbO2", "space_group": "C2/m", "property": "relaxed structure and formation energy", "method": {"name": "r²SCAN", "program": "our DFT code", "known_error": "On oxides and halides in our tests, it missed measured formation enthalpies by 0.07 eV per atom and volumes by 1% on average. Its competing phases and elements may have used any of our builds. Put on one zero, their energies agreed within 0.13 meV per atom in nine of ten, but about one magnetic run in fifty ended in another state."}, "notes": ["A learned potential took the relaxation's first steps, and DFT finished it. No distortion of lower symmetry was looked for, except any that an order of spins or orbitals brings, so the crystal may be unstable against one.", "The values with spin–orbit coupling rest on a further run, with no atom moved and the spins started along c. All the others leave it out. In our tests on six compounds, our DFT code and VASP differed by 0.01 eV per atom on average in the coupling's effect on the formation energy.", "The hull is built from a list of measured and predicted phases of these elements, in the same method. Most of those were relaxed by a learned potential and then loosely by DFT, which in a few left the potential's cell as it was.", "A label such as O1 counts that element's sites, in the structure's order.", "The formation energy is relative to fcc Yb and O₂ molecules.", "r²SCAN binds trivalent Yb too weakly, by about 0.6 eV for each Yb atom beyond its usual error, and divalent YbCl₂ by 0.4, in our tests against measurement. It also puts Yb's filled 4f levels too high, which narrows the gap of a compound of divalent Yb or closes it.", "Its gap is called direct or indirect in the zone of the magnetic cell, which is twice as large as the crystal's primitive cell and folds its bands.", "Beside the open 4f shell of trivalent Ce, Eu or Yb, the gap in r²SCAN usually opens at the 4f levels, and was 4 to 8 times too narrow in our tests on five oxides.", "With spin–orbit coupling a gap in r²SCAN is usually too narrow, so it needn't be nearer the real one than the gap without.", "r²SCAN can choose the wrong magnetic order, or give one to a crystal that really has none."], "caution": "Some of these results are doubtful; see the notes after them.", "structure": {"cell": {"a": 6.429, "b": 3.75, "c": 6.128, "beta": 97.87}, "sites": [["Yb", "4i", 0.1964, 0, 0.2285], ["O", "4i", 0.1483, 0, 0.8562], ["O", "4i", 0.4135, 0, 0.5678]], "relaxed_in": "r²SCAN", "before_relaxation": {"source": "a guess, made by putting other elements into another crystal's structure, and relaxing or resizing it with learned potentials", "space_group": "C2/m", "cell": {"a": 6.758, "b": 3.612, "c": 6.065, "beta": 95.81}, "sites": [["Yb", "4i", 0.1826, 0, 0.2274], ["O", "4i", 0.1458, 0, 0.8545], ["O", "4i", 0.4052, 0, 0.5505]]}}, "values": {"formation_energy_eV_per_atom": -2.874, "energy_above_hull_meV_per_atom": 21, "cohesive_energy_eV_per_atom": 5.44, "band_gap_eV": 0.87, "gap_is_direct": true, "least_direct_gap_eV": 0.87, "density_g_per_cm3": 9.3, "volume_Å3_per_atom": 12.2, "magnetic_order": "antiferromagnetic", "kind_of_order_is_decided_in_this_method": true, "net_moment_μB_per_formula_unit": 0.0, "formation_energy_with_spin_orbit_eV_per_atom": -2.912, "band_gap_with_spin_orbit_eV": 0.72, "dimensions_of_bonding": 3, "is_polar": false, "nearest_neighbours_Å": {"O–O": 1.48, "Yb–O": 2.21}, "neighbours": {"Yb": "8 O at 2.21 to 2.64 Å [distorted YbO₈ cube]", "O1": "4 Yb (1 at 2.21, 2 at 2.22 and 1 at 2.26 Å)", "O2": "1 O at 1.48 Å and 4 Yb (1 at 2.34, 2 at 2.41 and 1 at 2.64 Å)"}, "shortest_distances_of_other_pairs_Å": {"Yb–Yb": 3.5}, "lowest_mixture_of_other_formulas": [{"formula": "Yb2O3", "space_group": "Ia-3", "share_of_atoms": 0.833, "formation_energy_eV_per_atom": -3.469, "structure_is_from": "the Materials Project"}, {"formula": "O2", "space_group": "C2/m", "share_of_atoms": 0.167, "formation_energy_eV_per_atom": -0.028, "structure_is_from": "the Materials Project"}], "energy_above_that_mixture_meV_per_atom": 21}, "notes_on_the_results": {"notes": ["Through its 8 O, Yb shares edges with 12 Yb.", "Learned potentials relaxed some other structures of this formula and put them higher, and DFT didn't calculate them, so one may still be lower."]}, "run_times": {"relaxation_and_ground_state": ["The learned potential PET-MAD, first guess at the structure, which DFT may not use (6 atoms): 16 s on 4 vCPUs (AMD EPYC).", "Our DFT code, r²SCAN single point, 13 runs: from 11 s (6 atoms, 256 k-points, light settings) to 37 s (6 atoms, 504 k-points, spin-polarised) on 4 vCPUs (Intel Xeon), summing to 4.7 min.", "Our DFT code, r²SCAN single point, 5 runs (12 atoms, spin-polarised): from 7 s (128 k-points, light settings) to 13 s (270 k-points) on 16 vCPUs (Intel Xeon), summing to 50 s.", "Our DFT code, r²SCAN relaxation, 2 runs (6 atoms, spin-polarised): 8 s (256 k-points, 2 steps) and 15 s (240 k-points, 10 steps) on 16 vCPUs (Intel Xeon).", "Our DFT code, r²SCAN single point with band energies, 2 runs (12 atoms, 270 k-points, spin-polarised): 17 s (bands at 11 k-points) and 47 s (bands at 219 k-points) on 16 vCPUs (Intel Xeon).", "Our DFT code, r²SCAN single point with band energies (12 atoms, 98 k-points, bands at 11 k-points, spin-polarised): 32 s on 4 vCPUs (Intel Xeon).", "Our DFT code, r²SCAN+SOC single point with band energies, 2 runs (12 atoms, 98 k-points): 29 s (with a search for the band edges over many further k-points) and 44 s (bands at 11 k-points) on 16 vCPUs (Intel Xeon).", "Together these used 78 vCPU-minutes."]}}